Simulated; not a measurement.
{"formula": "K3PaGe2O8", "space_group": "P-3m1", "property": "spin–orbit splittings at the band edges", "method": {"name": "r²SCAN with spin–orbit coupling", "program": "dft", "known_error": "In our tests on 11 semiconductors with no atom heavier than tellurium, r²SCAN's split-off energies were typically 5% under the measured ones (in Carrier and Wei, arXiv:cond-mat/0403409), while its gaps are usually too narrow, and its spin splittings have had only one test against measurement (Sakano et al., arXiv:1205.3005)."}, "notes": ["The bands, and so the gap, were made self-consistent with spin–orbit coupling, with no atom moved.", "The crystal has an inversion, which with time reversal keeps every level twofold, so no band's spins are split.", "The remaining notes are on the crystal's structure and ground state.", "Few compounds of Pa have been made, so a missing competing phase is likelier than usual.", "Where empty 5f levels set the gap, that in r²SCAN can be far narrower than a hybrid functional's, and we haven't tested it against measurement."], "structure": {"cell": {"a": 5.866, "c": 7.638}, "sites": [["K", "1a", 0, 0, 0], ["K", "2d", "1/3", "2/3", 0.3056], ["Pa", "1b", 0, 0, 0.5], ["Ge", "2d", "1/3", "2/3", 0.7652], ["O", "2d", "1/3", "2/3", 0.9844], ["O", "6i", 0.1739, 0.8261, 0.6641]], "relaxed_in": "r²SCAN", "starting_structure": "a calculated one from the Alexandria database"}, "values": {"r²SCAN_gap_without_the_coupling_eV": 2.65, "r²SCAN_gap_with_the_coupling_eV": 2.59, "valence_top_at": "Γ", "conduction_bottom_at": "L", "valence_spin_splitting_meV": 0, "valence_spin_splitting_coefficient_α_eV_Å": 0, "conduction_spin_splitting_meV": 0, "conduction_spin_splitting_coefficient_α_eV_Å": 0}, "ground_state": {"method": "r²SCAN", "program": "dft", "energy_above_hull_meV_per_atom": 42, "magnetic_order": "none"}, "notes_on_the_results": {"notes": ["Without the coupling, neither edge is a threefold level that lies clear of the other bands, so no split-off energy is given."]}, "run_times": {"this_property": ["r²SCAN+SOC single point with band energies (14 atoms, 48 k-points, with a search for the band edges over many further k-points): 7 s on 16 vCPUs (Intel Xeon)."]}}